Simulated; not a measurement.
{"formula": "Ca1.25Sr3.75Si3", "space_group": "I4/mcm", "property": "random alloy", "of": {"alloy": "(Ca1-xSrx)5Si3", "x": 0.75}, "method": {"name": "r²SCAN on a special quasirandom cell of 64 atoms, at 0 K and without the entropy of mixing", "program": "The DFT code, and icet 4.0 for the arrangement", "known_error": "We have no test on such alloys, and in our tests on eight alloys of two metals, the mixing energy missed the measured or fitted one by 17 meV per atom on average, and by 48 in Cu–Au."}, "notes": ["Neither end member was found to have moments, and the cell was calculated without spin.", "Ca is spread evenly over 2 kinds of site, though real atoms may prefer one.", "The formation energy is relative to fcc Ca, fcc Sr (ferromagnetic in r²SCAN, unlike the real metal; the moments lower that metal by about 8 meV per Sr atom) and diamond Si."], "structure": {"cell": {"a": 7.991, "c": 15.525}, "sites": [[{"Ca": 0.25, "Sr": 0.75}, "4c", 0, 0, 0], [{"Ca": 0.25, "Sr": 0.75}, "16l", 0.181, 0.681, 0.1395], ["Si", "4a", 0, 0, 0.25], ["Si", "8h", 0.3915, 0.8915, 0]], "relaxed_in": "r²SCAN", "starting_structure": "one between the relaxed Ca5Si3 and Sr5Si3, both begun in the structure of Ca5Si3, which is a measured one from the Crystallography Open Database"}, "values": {"mixing_energy_meV_per_atom": 11.2, "interaction_parameter_eV_per_shared_site": 0.095, "formation_energy_eV_per_atom": -0.491, "density_g_per_cm3": 3.1, "volume_Å3_per_atom": 30.98, "volume_above_vegards_law_percent": 0.1}, "ground_state": {"method": "r²SCAN", "program": "dft", "energy_above_hull_meV_per_atom": 32}, "notes_on_the_results": {"notes": ["Among measured and predicted phases the hull is of SrCaSi (Pnma), Sr2Si (Pnma) and SrSi (Cmcm), and lies 21 meV per atom below the end members in this structure, from which the mixing energy is taken.", "The mixing energy takes the end members on the cell's own k-points, and would be 11.2 meV per atom with them on their usual meshes. In our tests on small cells of metals, the k-points left errors of up to 4 meV per atom in the mixing energy.", "The structure is the supercell's average, in Ca5Si3's symmetry, and the atoms lie up to 0.14 Å from its sites. A learned potential took the relaxation's first steps, and DFT finished it."]}, "run_times": {"this_property": ["r²SCAN single point, 4 runs (16 atoms): from 8 s (75 k-points, light settings) to 19 s (3×3×3 k-mesh, spin-polarised) on 4 vCPUs (AMD EPYC), summing to 51 s.", "r²SCAN relaxation (16 atoms, 5×5×5 k-mesh, 5 steps): 9 s on 16 vCPUs (AMD EPYC).", "r²SCAN single point with band energies, 3 runs (16 atoms, 5×5×5 k-mesh): from 6 s (bands at 18 k-points) to 16 s (bands at 199 k-points) on 16 vCPUs (AMD EPYC), summing to 31 s.", "The learned potential PET-MAD, first guess at the structure, which DFT may not use (16 atoms): 15 s on 4 vCPUs (AMD EPYC).", "r²SCAN single point, 3 runs (16 atoms): from 13 s (75 k-points, light settings) to 22 s (75 k-points, spin-polarised, light settings) on 4 vCPUs (AMD EPYC), summing to 55 s.", "r²SCAN single point, 4 runs: from 8 s (16 atoms, 200 k-points) to 3.5 min (64 atoms, 60 k-points) on 16 vCPUs (AMD EPYC), summing to 5.0 min.", "r²SCAN relaxation, 2 runs: 9 s (16 atoms, 75 k-points, 4 steps) and 2.8 min (64 atoms, 24 k-points, 5 steps) on 16 vCPUs (AMD EPYC).", "r²SCAN single point with band energies, 4 runs (16 atoms, 5×5×5 k-mesh): from 7 s (bands at 11 k-points) to 16 s (bands at 154 k-points) on 16 vCPUs (AMD EPYC), summing to 45 s.", "The learned potential PET-MAD, relaxations of the shaken end members, with the choice of their supercell, 2 runs: 37 s (64 atoms) and 41 s (112 atoms) on 4 vCPUs (AMD EPYC).", "HSE06 single point with band energies, 2 runs (16 atoms, 32 k-points, bands at 4 k-points): 27 to 32 s each on 16 vCPUs (AMD EPYC).", "icet and the learned potential PET-MAD, search for a special quasirandom structure, and its relaxation to start DFT from (64 atoms): 36 s on 4 vCPUs (AMD EPYC).", "Together these used 3.0 vCPU-hours.", "Its runs, timed or not, include those on its pure end members."]}}